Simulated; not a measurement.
{"formula": "CaNi3", "space_group": "R-3m", "property": "relaxed structure and formation energy", "method": {"name": "r²SCAN", "program": "dft", "known_error": "On magnetic metals in our tests, it missed measured formation enthalpies by 0.08 eV per atom and volumes by 2% on average. Its competing phases and elements may have used any of our builds. Put on one zero, their energies agreed within 0.13 meV per atom in nine of ten, but about one magnetic run in fifty ended in another state."}, "notes": ["A learned potential took the relaxation's first steps, and DFT finished it. No distortion of lower symmetry was looked for, except any that an order of spins or orbitals brings, so the crystal may be unstable against one.", "The hull is built from a list of measured and predicted phases of these elements, in the same method. Most of those were relaxed by a learned potential and then loosely by DFT, which in a few left the potential's cell as it was.", "In our tests the cohesive energies of 22 transition metals missed by 0.4 eV per atom on average, and a compound carries its elements' errors in proportion.", "The states at the Fermi level are averaged over about 0.1 eV.", "A label such as Ca1 counts that element's sites, in the structure's order.", "The formation energy is relative to fcc Ca and ferromagnetic fcc Ni.", "Our list of phases has no other structure of this formula, so none was compared.", "r²SCAN can give a metal moments that are too large, or that the real one lacks, and can choose the wrong order."], "caution": "Some of these results are doubtful; see the notes after them.", "structure": {"cell": {"a": 4.95, "c": 24.049}, "sites": [["Ca", "3a", 0, 0, 0], ["Ca", "6c", 0, 0, 0.1402], ["Ni", "3b", 0, 0, 0.5], ["Ni", "6c", 0, 0, 0.3322], ["Ni", "18h", 0.1654, 0.8346, 0.4137]], "relaxed_in": "r²SCAN", "before_relaxation": {"source": "a calculated one from the Materials Project", "space_group": "R-3m", "cell": {"a": 4.977, "c": 23.991}, "sites": [["Ca", "3a", 0, 0, 0], ["Ca", "6c", 0, 0, 0.1403], ["Ni", "3b", 0, 0, 0.5], ["Ni", "6c", 0, 0, 0.3325], ["Ni", "18h", 0.1658, 0.8342, 0.4144]]}}, "values": {"formation_energy_eV_per_atom": -0.115, "energy_above_hull_meV_per_atom": 0, "cohesive_energy_eV_per_atom": 4.13, "band_gap_eV": 0.0, "states_at_fermi_level_per_eV_per_atom": 0.69, "unenhanced_sommerfeld_coefficient_mJ_per_K2_per_mol_of_atoms": 1.62, "density_g_per_cm3": 6.33, "volume_Å3_per_atom": 14.17, "magnetic_order": "ferromagnetic", "kind_of_order_is_decided_in_this_method": false, "net_moment_μB_per_formula_unit": 1.05, "dimensions_of_bonding": 3, "is_polar": false, "nearest_neighbours_Å": {"Ni–Ni": 2.39, "Ca–Ni": 2.86}, "neighbours": {"Ca1": "18 Ni (6 at 2.86 and 12 at 3.14 Å) and 2 Ca at 3.37 Å", "Ca2": "12 Ni (6 at 2.86, 3 at 2.93 and 3 at 3.07 Å) and 4 Ca (3 at 3.13 and 1 at 3.37 Å)", "Ni1": "6 Ni at 2.51 Å and 6 Ca at 2.93 Å [icosahedron]", "Ni2": "9 Ni (3 at 2.39, 3 at 2.42 and 3 at 2.86 Å) and 3 Ca at 2.86 Å", "Ni3": "7 Ni at 2.39 to 2.51 Å and 5 Ca (2 at 2.86, 1 at 3.07 and 2 at 3.14 Å) [icosahedron]"}, "lowest_mixture_of_other_formulas": [{"formula": "Ca5Ni13", "space_group": "R-3m", "share_of_atoms": 0.5, "formation_energy_eV_per_atom": -0.118, "structure_is_from": "our own calculations"}, {"formula": "Ca2Ni7", "space_group": "R-3m", "share_of_atoms": 0.5, "formation_energy_eV_per_atom": -0.105, "structure_is_from": "the Materials Project"}], "energy_above_that_mixture_meV_per_atom": -4}, "measured": ["Measurements find no magnetic order, down to 2 K, from magnetisation and heat capacity, on a single crystal (though nearly ferromagnetic; Jesche et al., arXiv:1204.6355, 2012).", "The measured Sommerfeld coefficient is 36.3 mJ/K² per mole of formula units, with spin fluctuations fitted by a separate term, at a low temperature, by heat-pulse relaxation calorimetry, on a single crystal (Jesche et al., arXiv:1204.6355, 2012).", "Measured: Sommerfeld coefficient 9.07 mJ/(K² mol of atoms) (with spin fluctuations fitted by a separate term, at a low temperature, by heat-pulse relaxation calorimetry, on a single crystal)."], "notes_on_the_results": {"notes": ["The relaxed crystal is itself among the listed phases, one from the Materials Project, and the Materials Project or the COD lists a sample in its space group.", "The magnetic order is undecided, since the lowest states are too close to rank with confidence."]}, "run_times": {"relaxation_and_ground_state": ["r²SCAN single point, 7 runs: from 9 s (12 atoms, 256 k-points, light settings) to 77 s (24 atoms, 256 k-points, spin-polarised) on 4 vCPUs, summing to 3.6 min.", "r²SCAN single point, 6 runs (spin-polarised): from 12 s (12 atoms, 500 k-points) to 41 s (24 atoms, 128 k-points, light settings) on 16 vCPUs (AMD EPYC), summing to 1.9 min.", "r²SCAN relaxation, 2 runs (spin-polarised): 15 s (12 atoms, 256 k-points, 5 steps) and 18 s (24 atoms, 128 k-points, 4 steps) on 16 vCPUs (AMD EPYC).", "r²SCAN single point, 3 runs (12 atoms, 256 k-points, spin-polarised, light settings): 26 to 57 s each on 4 vCPUs (AMD EPYC), summing to 1.9 min.", "r²SCAN single point, 4 runs (spin-polarised, light settings): from 22 s (24 atoms, 128 k-points) to 48 s (12 atoms, 256 k-points) on 16 vCPUs, summing to 2.3 min.", "r²SCAN single point with band energies (12 atoms, 512 k-points, bands at 150 k-points, spin-polarised): 27 s on 16 vCPUs (AMD EPYC).", "Together these used 1.8 vCPU-hours."]}}